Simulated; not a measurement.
{"formula": "Ag2GaAlO4", "space_group": "P-3m1", "property": "pair of antisites", "of": {"defect": "Al and Ga on each other's sites", "charge": 0}, "method": {"name": "r²SCAN supercell, relaxed in a fixed cell", "program": "dft", "known_error": "It wasn't checked against measurement; in our tests larger cells changed it by up to 0.52 eV, and may change it by more where the two atoms aren't neighbours or leave their sites."}, "notes": ["Two nearby atoms of unlike elements, from among Ag, Al and Ga, were exchanged in a supercell of 96 atoms that repeats every 10.2 Å, and all atoms were relaxed in the fixed cell.", "Only the neutral defect was calculated, though in a crystal with a gap a charged one may cost less.", "The remaining notes are on the crystal's structure and ground state.", "r²SCAN puts Cu's and Ag's filled d levels too high, so such a compound's gap is typically 0.8 to 1.5 eV too narrow, and can close."], "caution": "Some of these results are doubtful; see the notes after them.", "values": {"energy_to_exchange_two_nearby_atoms_eV": -0.1}, "structure": {"cell": {"a": 2.931, "c": 12.349}, "sites": [["Ag", "2d", "1/3", "2/3", 0.253], ["Ga", "1a", 0, 0, 0], ["Al", "1b", 0, 0, 0.5], ["O", "2d", "1/3", "2/3", 0.0827], ["O", "2d", "1/3", "2/3", 0.4238]], "relaxed_in": "r²SCAN", "starting_structure": "a calculated one from the Open Quantum Materials Database"}, "ground_state": {"method": "r²SCAN", "program": "dft", "energy_above_hull_meV_per_atom": 8, "magnetic_order": "none"}, "notes_on_the_results": {"notes": ["The cheapest pair is Al–Ga (6.17 Å), whose exchange takes −0.10 eV. Since that is below zero, the crystal is lower with some atoms exchanged than in this order.", "The mean distance to the atoms that were nearest to each site goes from 1.94 to 2.00 Å with Ga on Al's site (6 O) and from 1.98 to 1.91 Å with Al on Ga's site (6 O).", "The crystal's gap in r²SCAN is 1.49 eV, and the swap leaves no level deep in it, and no free electrons or holes.", "A learned potential (PET-OMat) gave DFT its first guesses, and found no other low minimum by pushing the atoms around this pair, leaving aside any in which it goes back. Also relaxed: Al–Ga (6.83 Å), 0.01 eV higher. Further pairs were relaxed only with that potential, which puts Ag–Ga (3.55 Å) and Ag–Al (3.49 Å) higher, though it can misrank them."]}, "run_times": {"this_property": ["The learned potential PET-OMat, relaxations of a supercell with an antisite pair (96 atoms, 4 defect positions): 87 s on 16 vCPUs (AMD EPYC).", "r²SCAN relaxation in a fixed cell, 2 runs (96 atoms, 2×2×2 k-mesh): 25 s (5 steps) and 85 s (4 steps) on 16 vCPUs.", "r²SCAN relaxation in a fixed cell (96 atoms, 2×2×2 k-mesh, 4 steps): 4 s on one H100 GPU.", "r²SCAN single point, 6 runs: from 4 s (8 atoms, 96 k-points) to 2.2 min (96 atoms, 2×2×2 k-mesh, spin-polarised) on 4 vCPUs, summing to 6.8 min.", "r²SCAN single point, 2 runs (96 atoms): 4 s (2×2×2 k-mesh, spin-polarised) and 4 s (3×3×3 k-mesh) on one H100 GPU.", "Together these used 80 vCPU-minutes and 12 s of an H100.", "Its runs, timed or not, include those on the perfect crystal."]}}